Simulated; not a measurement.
{"formula": "Tl5Ce2F12", "space_group": "C2/m", "property": "Bader charges", "method": {"name": "r²SCAN+U (U = 1 eV on Ce), with Bader's analysis of the density", "program": "our DFT code", "known_error": "In our tests on over 100 crystals, our DFT code's and VASP's mean charges of an element differed by 0.01 e in the median, and by about 0.3 e at most, in perchlorates, where our DFT code's match a calculation with all the electrons."}, "notes": ["A Bader charge is not an oxidation state: in a salt it's usually smaller, and in an alloy it also counts how the atoms share the space.", "Our own script averages the atoms' charges, and gives any maximum of the density on a bond between two like atoms of a non-metal or metalloid to those atoms.", "Electrons between the atoms, as in an electride, count as an atom's unless the density has a maximum there.", "The values leave out spin–orbit coupling.", "The remaining notes are on the crystal's structure and ground state.", "r²SCAN+U can choose the wrong magnetic order, or give one to a crystal that really has none."], "caution": "The crystal's structure or ground state is in some doubt; see the notes after the results.", "structure": {"cell": {"a": 13.862, "b": 8.173, "c": 6.658, "beta": 93.23}, "sites": [["Tl", "2a", 0, 0, 0], ["Tl", "4i", 0.2393, 0, 0.4595], ["Tl", "4i", 0.3337, 0, 0.962], ["Ce", "4h", 0, 0.2543, 0.5], ["F", "4i", 0.0686, 0, 0.6299], ["F", "4i", 0.4465, 0, 0.6517], ["F", "8j", 0.1125, 0.1933, 0.2738], ["F", "8j", 0.1199, 0.3103, 0.7338]], "relaxed_in": "r²SCAN+U (U = 1 eV on Ce)", "starting_structure": "a calculated one from the Alexandria database"}, "values": {"mean_charges_e": {"Tl": 0.87, "Ce": 2.55, "F": -0.79}, "mean_basin_volumes_Å3": {"Tl": 31.5, "Ce": 15.3, "F": 15.6}}, "ground_state": {"method": "r²SCAN+U", "program": "our DFT code", "energy_above_hull_meV_per_atom": 26, "magnetic_order": "ferromagnetic", "kind_of_order_is_decided_in_this_method": false}, "notes_on_the_results": {"notes": ["The remaining notes are on the crystal's structure and ground state.", "The magnetic order is undecided, since the lowest states are too close to rank with confidence.", "The crystal comes out as a metal with its U, which suits insulators: a U favours moments, and an order of charges or orbitals that would open a gap can be missed."]}, "run_times": {"this_property": ["Our DFT code, r²SCAN+U single point with Bader charges (19 atoms, 240 k-points, spin-polarised): 48 s on 16 vCPUs (AMD EPYC)."]}}